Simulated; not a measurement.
{"formula": "LiGaO2", "space_group": "Pna2_1", "property": "the electronic and static permittivities, Born charges and optical vibrations at Γ", "method": {"name": "the dielectric response, starting from the crystal as relaxed in r²SCAN+rVV10", "program": "our DFT code", "run_in": "r²SCAN+rVV10", "as_run": ["Our DFT code calculated the response to a field by perturbation theory in r²SCAN, and the vibrations at Γ from displacements in r²SCAN+rVV10, for the relaxed crystal."], "by_quantity": ["birefringence: r²SCAN, of the electrons alone, at long wavelengths; in size", "electronic permittivity: r²SCAN", "refractive index: r²SCAN, of the electrons alone, at long wavelengths"], "in_general": "Perturbation theory gives the electronic permittivity and, except in most magnets, the Born charges. Where it can't take the ground state's functional, another stands in. Harmonic vibrations give the ions' part. Against measurements, r²SCAN's electronic permittivity was typically 5% off (HSE06's 2%), at worst 31% high or 66% low, and the top frequency 3%. Across 120 crystals, r²SCAN's static permittivity was typically 4% off below 20, and 21% above. Our DFT code gives the electrons' response and force constants. A repeat uses VASP. Our own scripts take slopes where runs give only forces or Berry phases, impose symmetry and sum rules, find the modes, and apply Gonze and Lee's formulas."}, "notes": ["Our DFT code calculated the response to a field by perturbation theory in r²SCAN, and the vibrations at Γ from displacements in r²SCAN+rVV10, for the relaxed crystal."], "structure": {"cell": {"a": 5.379, "b": 6.324, "c": 4.986}, "sites": [["Li", "4a", 0.0819, 0.1243, 0], ["Ga", "4a", 0.0835, 0.6261, -0.0042], ["O", "4a", 0.0708, 0.614, 0.6247], ["O", "4a", 0.09, 0.1366, 0.6062]], "relaxed_in": "r²SCAN+rVV10", "starting_structure": "a measured one from the Crystallography Open Database"}, "values": {"electronic_permittivity": "3.11 (in r²SCAN)", "static_permittivity": 6.5, "refractive_index": "1.765 (in r²SCAN)", "birefringence": "0.031 (in r²SCAN)", "lowest_optical_vibration_at_Γ_in_cm⁻¹": 126, "highest_vibration_at_Γ_without_the_longitudinal_shift_in_cm⁻¹": 718, "highest_vibration_at_Γ_with_the_longitudinal_shift_in_cm⁻¹": 781}, "notes_on_the_results": {"notes": ["Electronic permittivity ε∞, with the ions held: 3.15 along a, 3.04 along b and 3.15 along c, with a mean of 3.11. Well below the gap and above the vibrations, the mean gives a refractive index of 1.765, and the birefringence is 0.031.", "Born charges in e, as means over directions: Li +1.01, Ga +2.67, O1 −1.84 (principal values −2.41, −1.68 and −1.44), O2 −1.85 (principal values −2.39, −1.68 and −1.46). For a shift and a field along c they are +1.03, +2.74, −2.22 and −1.54.", "Static permittivity, with the ions free and the cell held: 6.57 along a, 6.03 along b and 7.04 along c, with a mean of 6.55. Of the 3.43 that the ions add to the mean, 0.58 comes from the vibration at 529 cm⁻¹ (kinetic energy 74% O and 17% Ga), 0.38 from that at 438 cm⁻¹ (68% Li and 29% O) and 0.34 from that at 507 cm⁻¹ (78% O, 12% Ga and 10% Li). The lowest vibration that adds 0.1 or more is at 301 cm⁻¹ (68% O and 22% Ga), and adds 0.18. The polar vibrations' mean frequency, weighted by what each adds and taken over inverse squares, is 440 cm⁻¹. That leaves out those under 301 cm⁻¹, which together add only 0.08.", "Optical vibrations at Γ, without the longitudinal shift, run from 126 to 718 cm⁻¹, and number 45. The lowest one's kinetic energy is 81% Ga and 18% O, and the highest one's 91% O. With the field that a long polar wave brings, the highest frequency in any direction is 781 cm⁻¹, and that vibration's kinetic energy is 77% O and 15% Ga."]}, "run_times": {"this_calculation": ["Our DFT code, r²SCAN+rVV10 finite-difference Γ-point phonons with their ground state (16 atoms, 54 k-points): 26 min on 16 vCPUs (Intel Xeon).", "Our DFT code, r²SCAN DFPT permittivity and Born charges with their ground state (16 atoms, 54 k-points, 96-point k-mesh for the field's response in a reduced basis): 59 s on 16 vCPUs (AMD EPYC).", "Together these used 7.3 vCPU-hours."]}}